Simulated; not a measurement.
{"formula": "Y5Zn2Te2", "space_group": "Cmce", "property": "magnetic ground state among collinear orders", "method": {"name": "r²SCAN+rVV10", "program": "dft", "known_error": "On metals with no moment on V to Ni or in an f shell in our tests, it told rightly whether a magnet has a net moment or is an antiferromagnet in 4 of 7, gave moments to 7 of 18 that have no magnetic order, and made weak magnets' moments several times too large. Its competing phases and elements may have used any of our builds. Put on one zero, their energies agreed within 0.13 meV per atom in nine of ten, but about one magnetic run in fifty ended in another state."}, "notes": ["The moments are spins alone, and a site's is that within a sphere whose radius is about 0.4 of its atom's shortest bond.", "A label such as Y1 counts that element's sites, in the structure's order.", "The values with spin–orbit coupling rest on a further run, with no atom moved and the spins started along c. All the others leave it out.", "The polarisation is averaged over about 0.1 eV."], "caution": "Some of these results are doubtful; see the notes after them.", "values": {"magnetic_order": "ferromagnetic", "kind_of_order_is_decided_in_this_method": false, "net_moment_μB_per_formula_unit": 0.92, "magnetisation_T": 0.045, "site_moments_μB": {"Y1": 0.1, "Y2": 0.08}, "spin_polarisation_at_fermi_level_percent": 60, "with_spin_orbit": {"net_spin_moment_μB_per_formula_unit": 0.82}, "without_it_on_the_same_k_points": {"net_spin_moment_μB_per_formula_unit": 0.82}, "list_of_orders": [{"order": "parallel spins", "energy_meV_per_magnetic_atom": 0}, {"order": "no moments", "energy_meV_per_magnetic_atom": 2.6}]}, "structure": {"cell": {"a": 15.362, "b": 7.895, "c": 7.841}, "sites": [["Y", "4a", 0, 0, 0], ["Y", "16g", 0.1266, 0.1672, 0.3345], ["Zn", "8f", 0, 0.1254, 0.6235], ["Te", "8d", 0.2054, 0, 0]], "relaxed_in": "r²SCAN+rVV10", "starting_structure": "a calculated one from the Alexandria database"}, "ground_state": {"method": "r²SCAN+rVV10", "program": "dft", "energy_above_hull_meV_per_atom": 6}, "notes_on_the_results": {"notes": ["By their coarse meshes of k-points, the list's energies can be several meV off.", "The crystal lies 6 meV per atom above another structure of this formula, one built by analogy with a form of Y₅Fe₂Te₂, in space group Cmcm.", "The magnetic order is undecided, since the lowest states are too close to rank with confidence. One of them has no moments, and the values are for another. The pairs that Te bridges at over 140° are Y–Te–Y at 6.03 Å (144°) and 6.06 Å (145°). DFT often gives a metal weak moments that the real one lacks, so this one's may not be real.", "No state is clearly lower than this one, of those found from eight collinear starts. The list's distances and energies, per Y, are from rougher runs with fewer k-points, on the structure relaxed from parallel spins. With the full k-points, and relaxed only where that promised a gain, the best other state lies 2.1 meV per Y higher. One rougher run, whose opposed spins are slight within the atomic spheres, ended 2.0 meV per Y above parallel spins, and isn't counted among the other states."]}}